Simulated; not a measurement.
{"formula": "MgSiP2", "space_group": "Pna2_1", "property": "point defect", "of": {"defect": "Si vacancy"}, "method": {"name": "HSE06 supercell at one k-point, with the atoms held where r²SCAN left them after a search in PBEsol, and corrected for its size", "program": "VASP 6.6.1, with our DFT code for the band gap and the permittivities, and pydefect 0.10.1 for the correction"}, "notes": ["Charges from +4 to −4 were calculated, in a supercell of 64 atoms whose images lie 12.2 Å apart. There, at one mean-value k-point, away from Γ, VASP relaxed 68 defect structures with PBEsol, and then, with r²SCAN, the best at each charge that the defect held. A relaxation stops, often at its first step in the second functional, once it is predicted to gain under 4 meV more in the first or 8 meV in the second, and that gain is counted. One that runs out of steps may have up to 50 meV left. The size correction (after Kumagai and Oba) uses a static permittivity of 9.7 to 10.4 by axis.", "At a charge of −2 or above, the vacancy's holes can bond the anions around it in many ways. So further starting structures brought those anions together, or moved one towards the empty site. The most promising new structures, if any, were also relaxed in r²SCAN, and count where it finds them clearly lower. A still lower one isn't ruled out.", "The remaining notes are on the crystal's structure and ground state.", "The gap in r²SCAN is typically 20 to 30% too narrow, by our tests."], "caution": "Some of these results are doubtful; see the notes after them.", "values": {"host_band_gap_eV": 2.54, "stable_charges": [2, 0, -2, -4], "further_charges_may_be_stable": true, "transition_levels": [{"charges": "+2/0", "above_valence_band_eV": 0.74, "below_conduction_band_eV": 1.81}, {"charges": "0/-2", "above_valence_band_eV": 2.19, "below_conduction_band_eV": 0.35}, {"charges": "-2/-4", "above_valence_band_eV": 2.22, "below_conduction_band_eV": 0.33}]}, "structure": {"cell": {"a": 6.574, "b": 8.04, "c": 6.349}, "sites": [["Mg", "4a", 0.0881, 0.1205, 0], ["Si", "4a", 0.0694, 0.626, 0.0038], ["P", "4a", 0.0524, 0.6072, 0.3593], ["P", "4a", 0.1029, 0.1458, 0.3997]], "relaxed_in": "r²SCAN", "starting_structure": "a calculated one from the Alexandria database"}, "ground_state": {"method": "r²SCAN", "program": "our DFT code", "energy_above_hull_meV_per_atom": 0, "magnetic_order": "none"}, "notes_on_the_results": {"notes": ["VASP then ran HSE06 on nine of the defect's structures and on the perfect cell, with the atoms held. Those are the states that were stable in r²SCAN or might become so, and the hybrid hasn't tested any other charge. The valence-band top is the perfect cell's highest level, moved by r²SCAN's step from its k-point to the true top, and the gap of 2.5 eV is HSE06's by our DFT code.", "As the Fermi level rises through the gap, the defect's charge goes from +2 to 0, then −2, then −4. (+2/0) lies 0.74 eV above the valence-band top and 1.81 eV below the conduction-band bottom. It takes more than one electron at once, but there the charge +1 lies 0.03 eV higher, so near that a negative U isn't shown. (0/−2) lies 2.19 eV above the valence-band top and 0.35 eV below the conduction-band bottom. It takes more than one electron at once (negative U), and there the charge −1 lies 0.16 eV higher. (−2/−4) lies 2.22 eV above the valence-band top and 0.33 eV below the conduction-band bottom. It takes more than one electron at once, but there the charge −3 lies 0.05 eV higher, so near that a negative U isn't shown.", "Counting from the valence-band top, the study from r²SCAN's energies, in the same gap, has (+2/+1) at 0.75 eV; (+1/0) at 0.77 eV; (0/−3) at 2.16 eV; (−3/−4) at 2.27 eV.", "At a charge of −4, one Mg atom nearby moves 1.9 Å towards the site, and then has 5 P at 2.46 to 2.96 Å. At a charge of −2, one P atom nearby moves 1.8 Å towards the site, and then has 2 P at 2.21 Å. At a charge of 0, one P atom nearby moves 2.3 Å, into the empty site, and then has 3 P at 2.21 to 2.24 Å. At a charge of +2, one P atom nearby moves 2.1 Å, into the empty site, and then has 3 P at 2.22 to 2.26 Å.", "At a charge of 0 and +2 it has in effect become P on Si's site beside a vacancy of P. No barrier to that change was calculated, so a plain vacancy may persist, with other levels. Only the nearest neighbours are listed, so longer bonds may be left out.", "The study in r²SCAN has these doubts, which the hybrid hasn't tested. With the Fermi level at the conduction-band bottom, Mg on Si's site and a distant vacancy of Mg together cost 1.9 eV less, so there this vacancy may turn into such a pair.", "HSE06 often makes so wide a gap too narrow, by a few tenths of an eV or, in the widest, by over 2 eV, so levels may lie further from one edge or both than is given, and one just inside the true gap may be missed.", "Another form of this crystal is 2 meV per atom lower, so this one may be unstable to a distortion that this supercell can't hold."], "on_the_method": {"known_error": "This sort of defect wasn't checked systematically, but donors' levels deeper than 0.1 eV were 0.3 eV from measured ones on average, and anion vacancies' 0.5 eV."}}, "run_times": {"this_property": ["Our DFT code, r²SCAN single point (16 atoms, 36 k-points): 12 s on 4 vCPUs (AMD EPYC).", "Our DFT code, HSE06 single point with band energies (16 atoms, 36 k-points, bands at 6 k-points): 2.0 min on 16 vCPUs (AMD EPYC).", "Our DFT code, r²SCAN single point with band energies (16 atoms, 64 k-points, bands at 4 k-points): 15 s on 4 vCPUs (AMD EPYC).", "Our DFT code, r²SCAN DFPT Γ-point phonons, permittivity and Born charges with their ground state (16 atoms, 48 k-points, 180-point k-mesh for the density and further k-points of its own for the field's response): 90 s on 16 vCPUs (AMD EPYC).", "pydefect, finite-size charge corrections, 84 runs: 2 to 4 s each on 4 vCPUs, summing to 3.0 min.", "Its runs, timed or not, include those on the perfect crystal, and the semilocal search for the defect's structures."]}}